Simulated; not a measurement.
{"formula": "SrAg4Sb2", "space_group": "R-3m", "property": "surface energy and work function", "of": {"face": "(0 0 0 1)", "termination": "half a plane of Sr, with Sb at 1.99 Å beneath it as cut"}, "method": {"name": "r²SCAN on a slab", "program": "dft"}, "notes": ["The cut leaves half of one plane on each side, and a face that ends in a whole plane can have very different values.", "The cut breaks 20.5 Sr–Ag (3.63 to 3.78 Å) and 15.4 Sr–Sb (3.39 Å) bonds per nm², for the two new faces together.", "The slab is bare and stoichiometric. A learned potential (PET-OMat) chose its cut and starting positions, from which r²SCAN relaxed it.", "The values leave out spin–orbit coupling."], "caution": "Some of these results are doubtful; see the notes after them.", "structure": {"cell": {"a": 4.747, "c": 25.348}, "sites": [["Sr", "3a", 0, 0, 0], ["Ag", "6c", 0, 0, 0.1431], ["Ag", "6c", 0, 0, 0.4359], ["Sb", "6c", 0, 0, 0.2548]], "relaxed_in": "r²SCAN", "starting_structure": "a measured one from the Crystallography Open Database", "slab": {"atoms": 28, "thickness_A": 16.9, "surface_cell": {"a": 4.75, "b": 8.22, "gamma": 90.0}}}, "values": {"surface_energy_J_per_m2": null, "work_function_eV": null}, "ground_state": {"method": "r²SCAN", "program": "dft", "energy_above_hull_meV_per_atom": 14, "magnetic_order": "none"}, "notes_on_the_results": {"notes": ["More than 3.5 Å below the face, neighbouring atoms move 0.6 Å against each other as the slab relaxes, so it may no longer be a piece of this crystal. So its figures are unreliable, and none is given as a value."], "on_the_method": {"known_error": "None applies, since it gives no value."}}, "run_times": {"this_property": ["The learned potential PET-OMat, first guess at the structure, which DFT may not use (7 atoms): 10 s on 4 vCPUs (AMD EPYC).", "The learned potential PET-OMat, screening and relaxations of candidate slabs, 3 runs (at most 112 atoms): from 30 s (1 face) to 5.6 min (14 faces) on 16 vCPUs, summing to 7.7 min.", "r²SCAN relaxation in a fixed cell, 4 runs (cell with vacuum): from 13 s (14 atoms, 64 k-points, 4 steps) to 1.7 min (28 atoms, 40 k-points, 6 steps) on 16 vCPUs (AMD EPYC), summing to 4.2 min.", "r²SCAN single point, 4 runs: from 62 s (14 atoms, 672 k-points) to 76 s (28 atoms, 84 k-points, cell with vacuum) on 16 vCPUs (AMD EPYC), summing to 4.6 min.", "r²SCAN single point, 4 runs: from 37 s (14 atoms, 144 k-points, cell with vacuum) to 2.0 min (7 atoms, 1,344 k-points) on 4 vCPUs (AMD EPYC), summing to 5.2 min.", "Together these used 4.8 vCPU-hours.", "These runs were for 4 cuts of its faces together."]}}